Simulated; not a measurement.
{"formula": "Zr2VPd", "space_group": "P4/mmm", "property": "optical response and colour of a metal", "method": {"name": "r²SCAN", "program": "dft", "known_error": "In our tests on 21 metals, its reflectance near 633 nm missed the measured one by 4 percentage points in the median, but by 19 to 28 in copper, TiN and AuAl₂, and in an earlier test by 38 in VN."}, "notes": ["The spectrum is that of independent particles, without local fields or spin–orbit coupling. The free electrons' damping isn't calculated, but taken as 0.1 eV. The transitions between bands are smeared by 0.1 eV, and their lifetimes, which would smooth peaks and dips, are left out.", "A reflectance is a flat surface's at normal incidence, and the colour is that of its mirror reflection in daylight. They and ε are means over polarisations. The film is free-standing and has that mean ε, and the sunlight is AM1.5G. The sphere is far smaller than the wavelength, and a value for a range is a mean over photon energy. The dip is the lowest clear local minimum from 390 to 750 nm, and its place is only rough.", "These are the figures of the magnetic order that is given, and can change much with that order. The plasma energy and colour can be far off if the moments are false.", "The lowest plasmon is taken as the first energy at which ε₁ rises through zero with an ε₂ under 2, or under 5 if that zero is sharp. The strongest peak of energy loss can lie far higher. Over 8 eV ε₁ often grazes zero, so the plasmon can be many eV wide, and another zero could have counted. Its energy hasn't been tested against measurement.", "The remaining notes are on the crystal's structure and ground state.", "r²SCAN can give a metal moments that are too large, or that the real one lacks, and can choose the wrong order."], "values": {"unscreened_plasma_energy_of_free_electrons_eV": 3.04, "least_unscreened_plasma_energy_over_polarisations_eV": 2.61, "polarisation_of_plasmon_and_onset": "across c", "lowest_plasmon_eV": 11.02, "interband_onset_eV": null, "reflectance_percent": {"450 nm": 47, "550 nm": 57, "633 nm": 57, "650 nm": 57}, "permittivity_at_633_nm": {"ε1": -0.01, "ε2": 24}, "dip_in_reflectance": {"wavelength_nm": 440, "reflectance_percent": 47}, "interband_ε2": {"0.5 eV": 79, "0.75 eV": 60, "1 eV": 46, "1.25 eV": 33, "1.5 eV": 27, "2 eV": 24, "3 eV": 17, "5 eV": 9.6}, "plasmonic_quality_−ε1/ε2_at_633_nm": 0.0, "colour_CIELAB": {"L*": 80, "a*": -3, "b*": 8, "C*": 8}, "sunlight_absorbed_by_an_opaque_piece_percent": 41, "daylight_through_a_10_nm_film_percent": 20, "width_of_hyperbolic_range_eV": 0.0, "absorption_of_a_small_sphere_in_water_um2_per_um3": {"400 to 700 nm": 14, "700 to 1350 nm": 4.5}, "mean_interband_ε2_from_800_to_2500_nm": 47}, "structure": {"cell": {"a": 3.347, "c": 6.627}, "sites": [["Zr", "2g", 0, 0, 0.2463], ["V", "1c", 0.5, 0.5, 0], ["Pd", "1d", 0.5, 0.5, 0.5]], "relaxed_in": "r²SCAN", "starting_structure": "a calculated one from the Alexandria database"}, "ground_state": {"method": "r²SCAN", "program": "dft", "energy_above_hull_meV_per_atom": 17, "magnetic_order": "antiferromagnetic"}, "notes_on_the_results": {"notes": ["The free electrons' plasma energy is 3.04 eV (3.2 across c and 2.6 along c). The plasmon is given for light polarised across c, where the crystal conducts best. That polarisation's ε₁ first rises through zero at 0.79 eV, but with an ε₂ of 52 that is too damped to count as a plasmon. The lowest zero that is sharp, or has little loss, is the plasmon at 11.02 eV.", "Up to 8 eV, the mean ε₂ of the transitions between bands has a local peak of 18 at 3.2 eV. For light polarised across c, the ε₂ of the transitions between bands is already over 1 at 0.3 eV, the lowest energy that is looked at, so no onset is given. A clear window, in which it stays under 1 just above the plasmon, is looked for only where the plasmon lies under 5 eV.", "The absorption of a small sphere of it in water has no strong, clear peak between 0.5 and 5 eV, but rises to 56 μm² per μm³ by 5 eV. The sphere's plasmon needs ε₁ near −3.5 and a small ε₂.", "From 2.31 eV to 2.73 eV, ε₁ is negative for one polarisation and positive for another, and that is the widest of several such stretches. But to count as hyperbolic it has to be larger in size than ε₂ in both, and no such range is 0.05 eV wide. Within that stretch it comes nearest at 2.60 eV, where ε is −2.8 + 14i across c and 2.9 + 15i along c."]}, "run_times": {"this_property": ["r²SCAN single point with independent-particle optics (8 atoms, 1,452 k-points, 363-point k-mesh for the optics, 141 bands, k·p interpolation between the k-points, spin-polarised): 77 s on 16 vCPUs (Intel Xeon)."]}}